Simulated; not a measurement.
{"formula": "TiPdGe", "space_group": "Pnma", "property": "Seebeck coefficient against doping and temperature", "of": {"carriers": "electrons"}, "method": {"name": "Boltzmann equation at a constant relaxation time, on HSE06's bands with spin–orbit coupling, as our own script fitted them to its levels and r²SCAN's", "program": "The DFT code and BoltzTraP2 26.3.1", "known_error": "In our tests on five undoped semimetals at 300 K, it had the wrong sign in two, and missed the measured coefficients by 8 to 79 μV/K, while it gave another, Fe₂VAl, a false gap of about 1 eV. In later tests with the DFT code on ScAs and WSi₂, whose bands overlap by over 1 eV, it had the right signs, and missed their small coefficients by up to 7 μV/K. Our only test on a doped crystal whose bands overlap by over 0.1 eV in r²SCAN was Cu₃SbSe₄, which is really a semiconductor, and there it missed measured coefficients by up to 370 μV/K."}, "notes": ["BoltzTraP2 interpolated the bands from 599 k-points that symmetry leaves distinct, and misses further points near the edges by about 4 meV.", "Each mass is that of one parabolic band with as many electrons and the same conductivity or Seebeck coefficient. Those are of the electrons alone, and count the undoped crystal's own among them.", "The values without an axis are for grains of all orientations side by side.", "While one sign of carrier conducts, the coefficient depends on how the relaxation time changes with energy, and not on its length. The second set of values has scattering in proportion to the density of states, which in doped crystals missed measurements by more, nearly always falling short, and sometimes had the wrong sign. Among undoped semimetals it had the measured sign in CoSi, NbP, NbAs, TaAs and ScAs, but on r²SCAN's bands not in Fe₂VAl.", "Doping only moves the Fermi level in the static crystal's bands, which is crude at 10²¹ per cm³. Phonon drag and polarons are left out, and whether the crystal can be so doped or so heated isn't calculated."], "caution": "Some of these results are doubtful; see the notes after them.", "structure": {"cell": {"a": 6.395, "b": 3.844, "c": 7.551}, "sites": [["Ti", "4c", 0.0346, 0.25, 0.1832], ["Pd", "4c", 0.1431, 0.25, 0.5616], ["Ge", "4c", 0.2429, 0.25, 0.876]], "relaxed_in": "r²SCAN", "starting_structure": "a calculated one from the Materials Project"}, "values": {"net_doping_per_cm3": [1e+18, 1e+19, 1e+20, 1e+21], "seebeck_coefficient_microvolt_per_K": {"300 K": [5, 0, -35, -28], "600 K": [11, 9, -16, -53], "900 K": [12, 11, -2, -61]}, "seebeck_coefficient_with_scattering_by_density_of_states_microvolt_per_K": {"300 K": [-19, -19, -21, 0], "600 K": [-31, -31, -29, 0], "900 K": [-28, -28, -27, -3]}, "seebeck_coefficient_by_axis_microvolt_per_K": {"a": {"300 K": [24, 19, -23, -32], "600 K": [32, 30, 3, -60], "900 K": [28, 27, 13, -65]}, "b": {"300 K": [-13, -17, -45, -29], "600 K": [-8, -10, -33, -53], "900 K": [2, 0, -12, -59]}, "c": {"300 K": [13, 8, -31, -25], "600 K": [19, 16, -7, -49], "900 K": [13, 12, 0, -60]}}, "conductivity_over_relaxation_time_1e18_per_ohm_m_s": {"300 K": [12, 12, 13, 41], "600 K": [19, 19, 19, 38], "900 K": [26, 26, 26, 36]}, "conductivity_over_relaxation_time_by_axis_1e18_per_ohm_m_s": {"a": {"300 K": [9.0, 9.0, 9.3, 28], "600 K": [14, 14, 14, 27], "900 K": [20, 20, 20, 26]}, "b": {"300 K": [15, 15, 17, 58], "600 K": [24, 24, 25, 54], "900 K": [34, 34, 34, 50]}, "c": {"300 K": [12, 12, 12, 37], "600 K": [18, 18, 18, 34], "900 K": [25, 25, 25, 33]}}, "undoped_seebeck_coefficient_microvolt_per_K": {"300 K": 5, "600 K": 11, "900 K": 12}, "undoped_seebeck_coefficient_with_scattering_by_density_of_states_microvolt_per_K": {"300 K": -19, "600 K": -31, "900 K": -28}, "undoped_seebeck_coefficient_by_axis_microvolt_per_K": {"a": {"300 K": 24, "600 K": 33, "900 K": 28}, "b": {"300 K": -12, "600 K": -7, "900 K": 2}, "c": {"300 K": 13, "600 K": 19, "900 K": 13}}, "undoped_conductivity_over_relaxation_time_1e18_per_ohm_m_s": {"300 K": 12, "600 K": 19, "900 K": 26}, "undoped_conductivity_over_relaxation_time_by_axis_1e18_per_ohm_m_s": {"a": {"300 K": 9.0, "600 K": 14, "900 K": 20}, "b": {"300 K": 15, "600 K": 24, "900 K": 34}, "c": {"300 K": 12, "600 K": 18, "900 K": 25}}, "undoped_carriers_of_each_sign_per_cm3": {"300 K": 6.5e+19, "600 K": 1.6e+20, "900 K": 3.3e+20}, "fermi_level_above_the_conduction_band_bottom_eV": {"300 K": [0.06, 0.07, 0.1, 0.28], "600 K": [0.08, 0.08, 0.1, 0.27], "900 K": [0.1, 0.1, 0.11, 0.24]}, "conductivity_mass_in_electron_masses": {"300 K": [0.32, 0.33, 0.36, 0.69], "600 K": [0.45, 0.45, 0.47, 0.75], "900 K": [0.63, 0.63, 0.65, 0.88]}, "seebeck_mass_in_electron_masses": {"300 K": [0.89, 0.9, 0.93, 0.95], "600 K": [0.97, 0.97, 0.97, 0.99], "900 K": [1.0, 1.0, 1.0, 1.1]}, "highest_power_factor_over_relaxation_time_1e10_W_per_m_K2_s": {"300 K": 5.6, "600 K": 12, "900 K": 13}, "doping_at_that_power_factor_per_cm3": {"300 K": 4e+20, "600 K": 7e+20, "900 K": 1e+21}, "seebeck_coefficient_at_that_power_factor_microvolt_per_K": {"300 K": -50, "600 K": -60, "900 K": -61}, "overlap_of_these_bands_eV": 0.13}, "ground_state": {"method": "r²SCAN", "program": "dft", "energy_above_hull_meV_per_atom": 0, "magnetic_order": "none"}, "notes_on_the_results": {"notes": ["The bands are r²SCAN's, corrected by a fit to HSE06's own levels at 54 k-points. Near the edges the fit misses a point that is left out of it by about 19 meV, on average.", "The bands have an overlap of 0.13 eV, against an overlap of 0.10 eV in r²SCAN with spin–orbit coupling. A narrow gap or an overlap can change much with the method, and these results with it.", "Within 0.3 eV of their bottom, the conduction bands have minima at a point near k = (0.33, 0, 0.31) (4 valleys). Here k is in the reciprocal axes of the conventional cell. Near the valence band's top the fit misses one of HSE06's own levels by 28 meV. Valleys with a barrier of under 15 meV between them count as one.", "If the real crystal has a gap, even HSE06 may leave it too narrow or closed, since the structure was relaxed without one, which can move the bonds that set it.", "The undoped crystal's own electrons and holes change the coefficient by 10 μV/K or more up to 10²⁰ per cm³ at 300 K, up to 10²⁰ at 600 K and up to 10²¹ at 900 K, and the second set's often at heavier doping and lower temperature too. Those values, of which some even have their sign reversed, hang on the overlap, and on giving electrons and holes the same relaxation time.", "The undoped values hang on the overlap, and the coefficient above all on the assumption that electrons and holes have the same relaxation time. At 300, 600 and 900 K the two sets disagree even in its sign, so the bands alone don't settle it.", "The highest power factor is sought among the dopings of 10¹⁷ to 10²¹ per cm³ that give the coefficient the carriers' own sign, and leave the Fermi level within 0.5 eV of the overlap. At 900 K it is still rising at one of those limits. At 300, 600 and 900 K its coefficient is under 100 μV/K in size, so the carriers' own conduction of heat would leave a poor thermoelectric.", "The remaining notes are on the crystal's structure and ground state.", "The ground state's bands, in r²SCAN, touch or overlap only slightly, and that functional can close a real gap."]}, "run_times": {"this_property": ["r²SCAN+SOC single point with band energies, 13 runs (12 atoms, 280 k-points): from 30 s (bands at 12 k-points) to 61 s (bands at 66 k-points) on 16 vCPUs (AMD EPYC), summing to 9.1 min.", "Gaussian-process model of a hybrid's correction to the bands, 4 runs: 2 to 3 s each on 4 vCPUs (AMD EPYC), summing to 11 s.", "HSE06+SOC single point with band energies, 7 runs (12 atoms, 45 k-points, bands at 6 k-points, light settings): 4.7 to 6.0 min each on 32 vCPUs (AMD EPYC), summing to 36 min.", "BoltzTraP2, band interpolation and Boltzmann transport (12 atoms, 12 bands, 599 irreducible k-points): 22 s on 4 vCPUs (AMD EPYC).", "BoltzTraP2, band interpolation and search for valleys (12 atoms, 12 bands, 599 irreducible k-points): 16 s on 4 vCPUs (AMD EPYC).", "Together these used 22 vCPU-hours."]}}